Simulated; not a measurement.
{"formula": "MnSbO4", "space_group": "Pnc2", "property": "relaxed structure and formation energy", "method": {"name": "r²SCAN+U (U = 1.7 eV on Mn)", "program": "dft", "known_error": "On oxides and halides with a U in our tests, it missed measured formation enthalpies by 0.03 eV per atom and volumes by 1% on average. Its competing phases and elements may have used any of our builds. Put on one zero, their energies agreed within 0.13 meV per atom in nine of ten, but about one magnetic run in fifty ended in another state."}, "notes": ["A learned potential took the relaxation's first steps, and DFT finished it. No distortion of lower symmetry was looked for, except any that an order of spins or orbitals brings, so the crystal may be unstable against one.", "The values with spin–orbit coupling rest on a further run, with no atom moved and the spins started along c. All the others leave it out.", "The hull is built from a list of measured and predicted phases of these elements, in the same method. Most of those were relaxed by a learned potential and then loosely by DFT, which in a few left the potential's cell as it was.", "The energies of the metals with a U, and of O₂, F₂ and Cl₂, each have a shift that is fitted to measured formation enthalpies.", "A label such as O1 counts that element's sites, in the structure's order.", "The formation energy is relative to Mn's fitted energy, rhombohedral Sb and O₂'s fitted energy.", "Its gap is called direct or indirect in the zone of the magnetic cell, which is twice as large as the crystal's primitive cell and folds its bands.", "In our tests on oxides, the gap in r²SCAN with a U missed measured ones by 0.5 eV on average, and was about as often too wide as too narrow.", "r²SCAN+U can choose the wrong magnetic order, or give one to a crystal that really has none."], "caution": "Some of these results are doubtful; see the notes after them.", "values": {"formation_energy_eV_per_atom": -1.784, "energy_above_hull_meV_per_atom": 45, "band_gap_eV": 0.32, "gap_is_direct": true, "least_direct_gap_eV": 0.32, "density_g_per_cm3": 6.11, "volume_Å3_per_atom": 10.9, "magnetic_order": "antiferromagnetic", "kind_of_order_is_decided_in_this_method": false, "net_moment_μB_per_formula_unit": 0.0, "formation_energy_with_spin_orbit_eV_per_atom": -1.777, "band_gap_with_spin_orbit_eV": 0.31, "dimensions_of_bonding": 3, "is_polar": true, "nearest_neighbours_Å": {"Sb–O": 1.94, "Mn–O": 1.99}, "neighbours": {"Mn": "6 O (2 at 1.99, 2 at 2.02 and 2 at 2.11 Å) [MnO₆ octahedron, angles 78 to 100°]", "Sb": "6 O (2 at 1.94, 2 at 1.99 and 2 at 2.01 Å) [SbO₆ octahedron, angles 81 to 98°]", "O1": "2 Mn at 1.99 and 2.02 Å and 1 Sb at 2.01 Å", "O2": "2 Sb at 1.94 and 1.99 Å and 1 Mn at 2.11 Å"}, "shortest_distances_of_other_pairs_Å": {"Mn–Sb": 3.12, "Mn–Mn": 3.57, "Sb–Sb": 3.57}, "lowest_mixture_of_other_formulas": [{"formula": "Mn2SbO6", "space_group": "P4_2/mnm", "share_of_atoms": 0.5, "formation_energy_eV_per_atom": -1.824, "structure_is_from": "our own calculations"}, {"formula": "MnSb2O6", "space_group": "P321", "share_of_atoms": 0.5, "formation_energy_eV_per_atom": -1.791, "structure_is_from": "the Materials Project"}], "energy_above_that_mixture_meV_per_atom": 23}, "structure": {"cell": {"a": 5.209, "b": 4.569, "c": 5.495}, "sites": [["Mn", "2a", 0, 0, 0], ["Sb", "2b", 0.5, 0, 0.3117], ["O", "4c", 0.1703, 0.2219, 0.2654], ["O", "4c", 0.3427, 0.7404, 0.5494]], "relaxed_in": "r²SCAN+U (U = 1.7 eV on Mn)", "before_relaxation": {"source": "a calculated one from the Alexandria database", "space_group": "Pnc2", "cell": {"a": 5.281, "b": 4.634, "c": 5.578}, "sites": [["Mn", "2a", 0, 0, 0], ["Sb", "2b", 0.5, 0, 0.3108], ["O", "4c", 0.1721, 0.2218, 0.2644], ["O", "4c", 0.3409, 0.7396, 0.5481]]}}, "notes_on_the_results": {"notes": ["Through its 6 O, Mn shares edges with 2 Sb, and corners with 4 Mn (Mn–O–Mn 127°) and 4 Sb. Through its 6 O, Sb shares edges with 2 Mn, and corners with 4 Mn and 4 Sb (Sb–O–Sb 131°).", "The crystal lies 45 meV per atom above another structure of this formula, one built by analogy with a form of CrSbO₄, in space group Cmmm. That structure has a formation energy of −1.830 eV per atom and 11.4 Å³ per atom, and is listed with 6 atoms in its primitive cell. On its own mesh of k-points, that structure's gap is 1.9 eV in r²SCAN+U (a full calculation may find another magnetic order, and a gap that differs by about 1 eV).", "The magnetic order is undecided, since the lowest states are too close to rank with confidence.", "The gap depends on the order: in r²SCAN+U and on the same k-points, another state, with a net moment of 4.0 μB per formula unit, has no gap.", "Occupations of the d shells' natural orbitals, out of 1 for each spin, with U = 1.7 eV on Mn: Mn, majority 0.99 × 3, 0.97, 0.49 and minority 0.21, 0.15, 0.08, 0.05, 0.04.", "The electrons with a U may settle in several states, and this is the lowest that a search found in this cell.", "Spin–orbit coupling changes the gap by at most a third, and on average narrows the direct gaps by under a third of the least one, so the bands are taken not to be inverted by it."]}, "run_times": {"relaxation_and_ground_state": ["The learned potential PET-OMat, first guess at the structure, which DFT may not use (12 atoms): 9 s on 4 vCPUs (Intel Xeon).", "r²SCAN+U single point, 10 runs (spin-polarised): from 16 s (24 atoms, 24 k-points, light settings) to 35 s (12 atoms, 150 k-points, light settings) on 4 vCPUs (Intel Xeon), summing to 4.4 min.", "r²SCAN+U single point, 12 runs (spin-polarised): from 9 s (24 atoms, 80 k-points, light settings) to 96 s (24 atoms, 336 k-points) on 16 vCPUs, summing to 5.0 min.", "r²SCAN+U search for the lowest filling of the orbitals, 2 runs (spin-polarised, light settings): 22 s (24 atoms, 18 k-points) and 49 s (12 atoms, 24 k-points) on 4 vCPUs (Intel Xeon).", "r²SCAN+U relaxation, 2 runs (spin-polarised): 18 s (12 atoms, 300 k-points, 6 steps) and 72 s (24 atoms, 336 k-points, 4 steps) on 16 vCPUs.", "r²SCAN+U single point with band energies, 3 runs (24 atoms, spin-polarised): from 9 s (48 k-points, bands at 10 k-points) to 43 s (336 k-points, bands at 109 k-points) on 16 vCPUs, summing to 91 s.", "r²SCAN+U+SOC single point with band energies, 2 runs (24 atoms, 48 k-points): 22 s (bands at 10 k-points) and 25 s (with a search for the band edges over many further k-points) on 16 vCPUs (AMD EPYC).", "Together these used 2.7 vCPU-hours."]}}